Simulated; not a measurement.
{"formula": "LiPbI3", "space_group": "P2_1/m", "property": "orbital make-up of the electronic states", "method": {"name": "r²SCAN+rVV10, with Löwdin's projections of the states", "program": "our DFT code", "known_error": "In our tests on 61 crystals, our DFT code and VASP agreed within 0.05 eV on a centre and 1 point on a share nine times in ten, but another choice of orbitals often changes a share by 10 to 60% of itself, and typically moves a centre by 0.1 eV, or by 0.3 for an early metal's d and 0.7 for a metal's p."}, "notes": ["Our DFT code projects the states on free atoms' orbitals, made orthogonal by Löwdin's method, and our own script averages over energy, so counts and shares are approximate.", "A shell's centre is the mean energy of the middle 80% of its filled states, over all its element's atoms, and its marks are the means around their 10% and 90% points. Its count includes its share of the bonds, so a formally empty shell has one too.", "Energies are from the valence-band top, and states are counted down to −17 eV. A shell may have gaps between its marks, so its centre is a mean and needn't be a level. Weight in a distant band can pull a mark far out, and the centre too.", "The shares of the highest filled and the lowest empty state are means over any states that are degenerate with them. Those within 0.3 eV can differ, since a flatter band nearby can outweigh that state.", "The rest of the states lies in shells that aren't named, such as most elements' outer s, or in no orbital, as between the atoms. Most metals' empty p shells aren't projected on, so their neighbours' counts and shares take in part of that weight.", "These states are calculated without spin–orbit coupling, which would split I 5p and Pb 6p.", "The remaining notes are on the crystal's structure and ground state.", "Without spin–orbit coupling, the gap in r²SCAN+rVV10 of a halide of Tl or Pb is typically about 10% too narrow.", "With spin–orbit coupling a gap in r²SCAN+rVV10 is usually too narrow, so it needn't be nearer the real one than the gap without."], "caution": "The crystal's structure or ground state is in some doubt; see the notes after the results.", "values": {"filled_shells": {"Pb 6s": {"electrons_per_atom": 2.0, "centre_eV": -6.8, "lower_mark_eV": -8.4, "upper_mark_eV": -1.3}, "Pb 6p": {"electrons_per_atom": 1.6, "centre_eV": null, "lower_mark_eV": null, "upper_mark_eV": -1.4}, "I 5p": {"electrons_per_atom": 5.4, "centre_eV": -1.45, "lower_mark_eV": -2.7, "upper_mark_eV": -0.5}}, "shares_within_0.3_eV_of_the_valence_band_top_percent": {"I 5p": 86, "Pb 6s": 12, "Pb 6p": 1, "the rest": 1}, "shares_within_0.3_eV_of_the_conduction_band_bottom_percent": {"Pb 6p": 75, "I 5p": 12, "the rest": 13}, "shares_of_the_highest_filled_state_percent": {"I 5p": 86, "Pb 6s": 13, "Pb 6p": 1, "the rest": 1}, "shares_of_the_lowest_empty_state_percent": {"Pb 6p": 80, "I 5p": 7, "the rest": 13}}, "structure": {"cell": {"a": 7.645, "b": 4.639, "c": 10.892, "beta": 91.78}, "sites": [["Li", "2e", 0.1222, 0.25, 0.412], ["Pb", "2e", 0.4063, 0.25, 0.8316], ["I", "2e", 0.0439, 0.25, 0.6627], ["I", "2e", 0.4636, 0.25, 0.3452], ["I", "2e", 0.7603, 0.25, -0.0046]], "relaxed_in": "r²SCAN+rVV10", "starting_structure": "a calculated one from the Alexandria database"}, "ground_state": {"method": "r²SCAN+rVV10", "program": "our DFT code", "energy_above_hull_meV_per_atom": 19, "magnetic_order": "none"}, "notes_on_the_results": {"notes": ["Part of Pb 6p lies far down, among the s bands, which pull its lower mark down to −11.0 eV, and can pull its centre too, which comes out at −3.10 eV, so neither is given as a value.", "The remaining notes are on the crystal's structure and ground state.", "Learned potentials relaxed some other structures of this formula and put them higher, and DFT didn't calculate them, so one may still be lower."]}, "run_times": {"this_property": ["Our DFT code, r²SCAN+rVV10 single point with density of states (10 atoms, 72 k-points, 480-point k-mesh for the density of states): 39 s on 16 vCPUs (Intel Xeon)."]}}